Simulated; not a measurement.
{"material": "amorphous Si₆₆Al₁₂P₁₂Y₁₀ oxide", "nominal_atomic_percent": {"Al": 4.07, "O": 66.1, "P": 4.07, "Si": 22.37, "Y": 3.39}, "how_its_cells_were_made": "The learned potential PET-MAD-S 1.6 cooled 6 melts of about 102 atoms (starting temperature 4100 to 4400 K) at 89 to 97 K/ps, with its pressure corrected to DFT's, to 45% of their starting temperature, and then to 300 K in a few ps. VASP, in r²SCAN+rVV10 without spin, then relaxed each glass's atoms and volume at 0 K. Springs kept the hot anions from pairing. So fast a quench leaves more disorder than a real glass has, and the composition may really crystallise or unmix.", "cells": 6, "density": {"method": "The volume that VASP's r²SCAN+rVV10 gave after the learned potential's quench.", "known_error": "It was 4% from the measured density (root mean square) in 45 oxide glasses and dense films.", "g_per_cm3": 2.61}, "thermal_conductivity": {"method": "Calculated by the harmonic theory of Allen and Feldman, in r²SCAN+rVV10 without spin, by our plane-wave PAW DFT code. That relaxed each cell's atoms again at its volume, to 0.003 eV/Å, and found its force constants by perturbation theory, at 500 eV and Γ. They were interpolated to 4×4×4 wavevectors, with the long-ranged forces of the Born charges. A mode's diffusivity sums its couplings to the others by the heat flux, and we gave that sum's delta function a Gaussian's standard deviation of 1.4 to 1.5 meV, which is four spacings of the lower half of the modes. The modes have Bose–Einstein statistics, and the structure is frozen at every temperature. Anharmonicity, the long free paths of sound waves, any electrons' heat and a film's interfaces are left out.", "known_error": "It usually reads low, and it failed its check on films. For about 55 bulk oxide glasses at room temperature, it gave a median 0.8 of the measured value, and 0.65 to 1.1 for eight in ten. About a quarter of those were measured as diffusivities, which we multiplied by our own heat capacities. For 19 oxide and nitride films the median was 0.8 too, but that range was 0.5 to 1.6, and it predicted the changes between one laboratory's films no better than assuming none. In–Zn and In–Ga–Zn oxides read 0.45 to 0.75, and no oxide of Hf or Zr could be checked. Other temperatures are nearly unchecked, and the cold values can be much lower still, as Si₃N₄'s was at 100 K.", "numerical_tests": "In tests on three to fourteen oxide cells each, other k-points, a higher cutoff or HSE06 moved the value at 300 K by under 2%. Twice the atoms moved Al₂O₃'s by 2%, and SiO₂'s by −1 ± 8%. VASP's force constants, with our own sum, agreed within 3% in two cells.", "cautions": ["Some of these results are doubtful; see the notes after them."], "at_300_k_w_per_m_k": 0.816, "its_standard_error_over_the_cells": 0.01, "by_cell_at_300_k_w_per_m_k": {"1": 0.801, "2": 0.848, "3": 0.771, "4": 0.83, "5": 0.821, "6": 0.824}, "thermal_diffusivity_at_300_k_mm2_per_s": 0.458, "by_temperature_w_per_m_k": {"100 K": 0.418, "150 K": 0.573, "200 K": 0.68, "250 K": 0.757, "300 K": 0.816, "400 K": 0.897, "500 K": 0.95, "600 K": 0.984}, "notes_on_the_results": {"cautions": ["In cell 5, some interpolated modes away from Γ are imaginary, and are left out."]}}, "minimum_thermal_conductivity": {"method": "Cahill and Pohl's formula, for comparison, with the speeds of sound from Voigt's averages of VASP's r²SCAN+rVV10 elastic constants. For those a learned potential proposed how the ions follow a strain.", "known_error": "For about 75 oxides and nitrides, the value at 300 K was a median 1.0 times the measured one, and 0.7 to 1.6 for eight in ten. Such cells' Young's moduli average about a fifth under the measured ones, so the speeds are probably a tenth low.", "longitudinal_and_transverse_speeds_km_per_s": [5.89, 3.42], "at_300_k_w_per_m_k": 1.0, "at_high_temperature_w_per_m_k": 1.2}, "thermodynamics": {"method": "Our harmonic sums over the same r²SCAN+rVV10 modes of our DFT code, at constant volume.", "known_error": "They weren't checked against measurements. They leave out anharmonicity, expansion, the glass transition and the configurational entropy.", "heat_capacity_j_per_g_k": {"100 K": 0.252, "150 K": 0.392, "200 K": 0.508, "250 K": 0.604, "300 K": 0.684, "400 K": 0.806, "500 K": 0.889, "600 K": 0.945}, "vibrational_entropy_at_300_k_j_per_k_and_mole_of_atoms": 14.8, "zero_point_energy_mev_per_atom": 100.0}, "vibrations": {"method": "Our sums over the same harmonic r²SCAN+rVV10 modes and Allen–Feldman diffusivities of our DFT code, with the cells pooled. A participation ratio is 1 where all atoms share a mode's energy equally.", "known_error": "They weren't checked against measurements. In four cells of various glasses, VASP's wavenumbers agreed within about 5 cm⁻¹ (root mean square). So small a cell describes the lowest band poorly, and overstates a localised mode's participation ratio.", "columns": ["per cent of the modes", "their mean diffusivity in mm²/s", "per cent of the conductivity at 300 K", "their mean participation ratio at Γ", "per cent of the infrared intensity at Γ, by the Born charges of every cell"], "by_wavenumber_per_cm": {"0 to 100": [6.4, 0.851, 19.3, 0.38, 0.2], "100 to 200": [12.8, 0.655, 28.7, 0.45, 1.1], "200 to 300": [12.3, 0.503, 19.7, 0.46, 2.3], "300 to 400": [12.5, 0.38, 13.6, 0.45, 5.1], "400 to 500": [11.8, 0.287, 8.4, 0.43, 10.1], "500 to 600": [6.9, 0.236, 3.4, 0.35, 4.7], "600 to 700": [5.2, 0.273, 2.4, 0.33, 3.6], "700 to 800": [6.5, 0.212, 1.8, 0.27, 4.7], "800 to 900": [4.6, 0.127, 0.7, 0.17, 4.9], "900 to 1000": [3.3, 0.091, 0.2, 0.1, 13.6], "1000 to 1100": [8.1, 0.18, 0.9, 0.18, 29.4], "1100 to 1200": [7.0, 0.255, 0.8, 0.21, 15.8], "1200 to 1300": [2.4, 0.24, 0.2, 0.11, 4.3], "1300 to 1400": [0.1, 0.013, 0.0, 0.02, 0.2]}}, "dielectric_response": {"method": "Perturbation theory in r²SCAN+rVV10 by our DFT code, on a shifted 2×2×2 mesh, with the ions' part from the harmonic modes at Γ. One soft mode can dominate that part in a cell, so these are medians over every cell.", "known_error": "These weren't themselves checked against measurements. In 356 oxide cells both constants were a median 2% above those of a method in VASP, whose static constant erred by about 25% against measured oxides. That one was 1.6 to 1.8 times too high for five of nine films with much La or Zr, and only 0.4 to 0.6 of the four highest measured constants, those of Nb₂O₅, SrTa₂O₆, LaLuO₃ and a bismuth borate.", "electronic_dielectric_constant": 2.34, "static_dielectric_constant": 5.28, "mean_born_charges_e": {"Al": 2.75, "O": -1.66, "P": 3.5, "Si": 3.23, "Y": 3.55}}, "run_times": ["r²SCAN+rVV10 relaxation, perturbation theory with a field and Allen–Feldman sums in our DFT code, 6 runs (98 to 104 atoms): 426 to 583 s each on 16 vCPUs (AMD EPYC, Intel Xeon)."]}